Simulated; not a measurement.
{"formula": "Ti3Zn3O", "space_group": "Fd-3m", "property": "phonon spectrum", "method": {"name": "harmonic phonons by finite displacements in r²SCAN", "program": "The DFT code for the forces and phonopy 4.13 for the interpolation, with our own scripts for the force constants and sums", "known_error": "In our tests on crystals that r²SCAN makes metals without moments, the entropy at 298 K was typically 2% from the measured one and at worst 13% too low (13 crystals), the highest optical frequency at Γ, without any longitudinal shift, typically 4% and at worst 14% (14), and the zone's boundary wasn't tested."}, "notes": ["The force constants are from frozen waves at 3 distinct wavevectors, on a superlattice that is at least 16 Å across.", "The electrons are smeared by 0.15 eV, which weakens any anomaly that comes from the Fermi surface.", "The sums over the modes are given whether or not the crystal survives to each temperature, and leave out anharmonicity, thermal expansion and the electrons' part.", "The k-points can move a metal's low modes far: in our tests a denser mesh raised one by half in one metal, and made a large imaginary one real in another.", "An instability that the Fermi surface causes between the calculated wavevectors could be missed, as could a weak one to a uniform strain.", "The Debye temperature is that of a Debye spectrum with the same mean frequency, and can lie far from the usual one, which rests on the sound waves.", "The dispersion's lines are in the reciprocal axes of the conventional cell, and run from Γ up to the wave that doubles the primitive cell. A point with * is interpolated, which is least sure for the lowest branches, and can make a real mode imaginary."], "structure": {"origin_choice": 2, "cell": {"a": 11.398}, "sites": [["Ti", "48f", 0.4446, 0.125, 0.125], ["Zn", "16c", 0, 0, 0], ["Zn", "32e", 0.2093, 0.2093, 0.2093], ["O", "16d", 0.5, 0.5, 0.5]], "relaxed_in": "r²SCAN", "starting_structure": "a calculated one from the Alexandria database"}, "values": {"has_imaginary_modes": false, "highest_frequency_cm-1": 497, "optical_frequencies_at_gamma_cm-1": [89, 89, 89, 96, 96, 127, 127, 128, 128, 128, 145, 145, 145, 150, 150, 150, 152, 152, 152, 156, 156, 175, 178, 178, 178, 182, 182, 186, 186, 186, 189, 189, 189, 195, 195, 195, 204, 204, 204, 211, 211, 211, 213, 229, 229, 238, 238, 238, 252, 252, 252, 253, 253, 253, 259, 264, 264, 264, 264, 272, 273, 273, 273, 278, 278, 278, 294, 294, 294, 446, 446, 446, 450, 450, 450, 450, 450, 471, 497, 497, 497], "frequencies_at_zone_boundary_cm-1": {"L": [82, 82, 86, 86, 86, 92, 92, 118, 118, 119, 119, 126, 131, 134, 134, 135, 135, 137, 150, 153, 153, 156, 159, 159, 174, 174, 180, 180, 180, 185, 185, 186, 189, 192, 194, 197, 197, 197, 197, 199, 199, 200, 200, 207, 207, 210, 215, 215, 233, 233, 243, 247, 248, 248, 249, 252, 253, 253, 256, 258, 267, 267, 267, 270, 270, 271, 277, 277, 287, 291, 301, 301, 446, 449, 449, 451, 451, 453, 453, 453, 474, 480, 494, 494], "X": [86, 86, 93, 93, 94, 94, 103, 103, 108, 108, 131, 131, 138, 138, 138, 138, 147, 147, 160, 160, 160, 160, 164, 164, 169, 169, 170, 170, 180, 180, 183, 183, 187, 187, 190, 190, 192, 192, 199, 199, 205, 205, 206, 206, 208, 208, 210, 210, 229, 229, 246, 246, 247, 247, 248, 248, 256, 256, 263, 263, 270, 270, 273, 273, 275, 275, 280, 280, 281, 281, 300, 300, 450, 450, 451, 451, 454, 454, 455, 455, 478, 478, 490, 490]}, "dispersion_cm-1": {"(ζ, 0, 0)": {"ζ = 0": [0, 0, 0, 89, 89, 89, 96, 96, 127, 127, 128, 128, 128, 145, 145, 145, 150, 150, 150, 152, 152, 152, 156, 156, 175, 178, 178, 178, 182, 182, 186, 186, 186, 189, 189, 189, 195, 195, 195, 204, 204, 204, 211, 211, 211, 213, 229, 229, 238, 238, 238, 252, 252, 252, 253, 253, 253, 259, 264, 264, 264, 264, 272, 273, 273, 273, 278, 278, 278, 294, 294, 294, 446, 446, 446, 450, 450, 450, 450, 450, 471, 497, 497, 497], "ζ = 1/2*": [53, 53, 89, 90, 93, 93, 94, 95, 119, 119, 125, 130, 138, 139, 140, 140, 141, 143, 149, 149, 152, 160, 164, 164, 172, 173, 173, 175, 177, 177, 177, 188, 188, 193, 196, 197, 197, 197, 199, 200, 200, 205, 206, 208, 208, 210, 220, 220, 233, 233, 247, 248, 249, 249, 251, 253, 255, 256, 256, 263, 266, 266, 266, 272, 272, 272, 280, 280, 283, 292, 298, 298, 447, 449, 449, 451, 451, 451, 451, 452, 471, 491, 494, 494], "ζ = 1": [86, 86, 93, 93, 94, 94, 103, 103, 108, 108, 131, 131, 138, 138, 138, 138, 147, 147, 160, 160, 160, 160, 164, 164, 169, 169, 170, 170, 180, 180, 183, 183, 187, 187, 190, 190, 192, 192, 199, 199, 205, 205, 206, 206, 208, 208, 210, 210, 229, 229, 246, 246, 247, 247, 248, 248, 256, 256, 263, 263, 270, 270, 273, 273, 275, 275, 280, 280, 281, 281, 300, 300, 450, 450, 451, 451, 454, 454, 455, 455, 478, 478, 490, 490]}, "(ζ, ζ, 0)": {"ζ = 0": [0, 0, 0, 89, 89, 89, 96, 96, 127, 127, 128, 128, 128, 145, 145, 145, 150, 150, 150, 152, 152, 152, 156, 156, 175, 178, 178, 178, 182, 182, 186, 186, 186, 189, 189, 189, 195, 195, 195, 204, 204, 204, 211, 211, 211, 213, 229, 229, 238, 238, 238, 252, 252, 252, 253, 253, 253, 259, 264, 264, 264, 264, 272, 273, 273, 273, 278, 278, 278, 294, 294, 294, 446, 446, 446, 450, 450, 450, 450, 450, 471, 497, 497, 497], "ζ = 1/2*": [72, 74, 87, 91, 95, 95, 98, 111, 111, 112, 123, 125, 135, 137, 139, 140, 142, 143, 146, 150, 155, 157, 161, 165, 170, 173, 174, 178, 179, 185, 186, 188, 188, 189, 192, 195, 197, 198, 198, 200, 200, 201, 203, 207, 208, 210, 215, 216, 231, 234, 244, 246, 248, 249, 250, 252, 253, 255, 258, 259, 265, 267, 267, 269, 273, 274, 275, 281, 286, 289, 299, 301, 448, 450, 450, 450, 451, 452, 453, 453, 472, 484, 492, 494], "ζ = 1": [86, 86, 93, 93, 94, 94, 103, 103, 108, 108, 131, 131, 138, 138, 138, 138, 147, 147, 160, 160, 160, 160, 164, 164, 169, 169, 170, 170, 180, 180, 183, 183, 187, 187, 190, 190, 192, 192, 199, 199, 205, 205, 206, 206, 208, 208, 210, 210, 229, 229, 246, 246, 247, 247, 248, 248, 256, 256, 263, 263, 270, 270, 273, 273, 275, 275, 280, 280, 281, 281, 300, 300, 450, 450, 451, 451, 454, 454, 455, 455, 478, 478, 490, 490]}, "(ζ, ζ, ζ)": {"ζ = 0": [0, 0, 0, 89, 89, 89, 96, 96, 127, 127, 128, 128, 128, 145, 145, 145, 150, 150, 150, 152, 152, 152, 156, 156, 175, 178, 178, 178, 182, 182, 186, 186, 186, 189, 189, 189, 195, 195, 195, 204, 204, 204, 211, 211, 211, 213, 229, 229, 238, 238, 238, 252, 252, 252, 253, 253, 253, 259, 264, 264, 264, 264, 272, 273, 273, 273, 278, 278, 278, 294, 294, 294, 446, 446, 446, 450, 450, 450, 450, 450, 471, 497, 497, 497], "ζ = 1/4*": [48, 48, 78, 87, 92, 92, 94, 94, 120, 120, 129, 129, 134, 139, 139, 141, 141, 141, 151, 152, 152, 154, 163, 163, 171, 171, 174, 180, 180, 181, 188, 188, 188, 191, 191, 191, 196, 200, 200, 202, 202, 203, 207, 209, 209, 210, 222, 222, 235, 235, 241, 249, 250, 250, 253, 253, 254, 255, 257, 263, 265, 265, 266, 272, 273, 273, 277, 277, 286, 292, 298, 298, 447, 447, 448, 449, 451, 451, 451, 451, 471, 491, 496, 496], "ζ = 1/2": [82, 82, 86, 86, 86, 92, 92, 118, 118, 119, 119, 126, 131, 134, 134, 135, 135, 137, 150, 153, 153, 156, 159, 159, 174, 174, 180, 180, 180, 185, 185, 186, 189, 192, 194, 197, 197, 197, 197, 199, 199, 200, 200, 207, 207, 210, 215, 215, 233, 233, 243, 247, 248, 248, 249, 252, 253, 253, 256, 258, 267, 267, 267, 270, 270, 271, 277, 277, 287, 291, 301, 301, 446, 449, 449, 451, 451, 453, 453, 453, 474, 480, 494, 494]}}, "density_of_states": {"bin_width_cm-1": 25, "percent_of_modes": [0, 0, 1, 7, 4, 9, 10, 15, 10, 8, 13, 6, 1, 0, 0, 0, 0, 3, 8, 4]}, "mean_frequency_cm-1": 232, "mean_frequency_by_element_cm-1": {"Ti": 225, "Zn": 173, "O": 431}, "debye_temperature_of_the_mean_frequency_K": 445, "widest_gap_cm-1": 145, "branch_groups": [{"branches": 72, "range_cm-1": [0, 301], "kinetic_energy_percent": {"Zn": 50, "Ti": 48}}, {"branches": 8, "range_cm-1": [446, 455], "kinetic_energy_percent": {"O": 89, "Ti": 10}}, {"branches": 4, "range_cm-1": [471, 497], "kinetic_energy_percent": {"O": 85, "Ti": 15}}], "zero_point_energy_meV_per_atom": 43.2, "vibrational_free_energy_meV_per_atom": {"50 K": 43, "100 K": 41, "200 K": 28, "298 K": 5, "600 K": -105, "1000 K": -310}, "vibrational_entropy_J_per_K_mol_atoms": {"50 K": 1.4, "100 K": 6.8, "200 K": 17.9, "298 K": 26.3, "600 K": 42.6, "1000 K": 55.1}, "isochoric_heat_capacity_J_per_K_mol_atoms": {"50 K": 3.9, "100 K": 12.0, "200 K": 19.6, "298 K": 22.2, "600 K": 24.2, "1000 K": 24.7}, "isochoric_specific_heat_at_298_K_J_per_g_K": 0.436, "mean_on_site_force_constant_N_per_m": {"Ti": 157, "Zn": 130, "O": 182}, "rms_displacement_along_one_axis_at_298_K_Å": {"Ti": 0.069, "Zn": 0.077, "O": 0.069}, "rms_displacement_along_one_axis_at_0_K_Å": {"Ti": 0.042, "Zn": 0.041, "O": 0.052}}, "ground_state": {"method": "r²SCAN", "program": "dft", "energy_above_hull_meV_per_atom": 0, "magnetic_order": "none"}, "notes_on_the_results": {"notes": ["The zone's boundary is listed only where a wave doubles the cell. The softest mode there has 83% of its kinetic energy on Zn and 16% on Ti, and moves the atoms mostly across the wavevector. Zn moves furthest."]}, "run_times": {"this_property": ["r²SCAN single point, 9 runs (28 atoms, 6×6×6 k-mesh): 48 s to 17 min each on 4 vCPUs, summing to 58 min.", "r²SCAN single point, 9 runs (56 atoms, 108 k-points): 1.8 to 3.3 min each on 16 vCPUs, summing to 25 min.", "r²SCAN single point, 8 runs (56 atoms, 108 k-points): 7 to 8 s each on one H100 GPU, summing to 62 s.", "phonopy, phonon spectrum and thermal properties from given force constants (28 atoms): 2 s on 4 vCPUs (Intel Xeon).", "phonopy, phonon density of states from given force constants (28 atoms): 1 s on 4 vCPUs (AMD EPYC).", "phonopy, phonon dispersion from given force constants (28 atoms): 1 s on 4 vCPUs (Intel Xeon).", "Together these used 10 vCPU-hours and 62 s of an H100."]}}